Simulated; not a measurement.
{"fragment": "BN(C(CH3)(NCH(CH3)2))(CH(CH3)2)", "formula": "BC8H17N2", "face": "Co(0001)", "about": "Part of a network of reactions for the thermal atomic layer deposition of Co on itself. The slab was cut from the crystal at rev-vdW-DF2's lattice (a = 2.478, c = 4.003 Å), and is 6.0 Å thick, with its lowest 50% of atoms held. It's a magnet in rev-vdW-DF2, with up to 1.7 μB on an atom, and the learned potentials that proposed its structures take no spin. In rev-vdW-DF2's tests of this slab with Cl, CO and an adatom, a finer k-mesh than the energies' moved an energy of adsorption by up to 0.02 eV (1.2%), a wider cell (where the site was the same) by 0.01 eV (0.7%), and more held layers by 0.02 eV (0.9%), where the percentages are of those energies' mean size. r²SCAN+rVV10 makes the clean slab a stronger magnet than rev-vdW-DF2 does (1.80 μB an atom against 1.67), and can stand apart on it: counted from CH₄ and H₂, it puts a C atom 0.67 eV higher, against at most 0.13 on the pure metals without spin.", "method": "Plane-wave PAW DFT. rev-vdW-DF2 made the structures and vibrations, from starts that learned potentials proposed, and r²SCAN+rVV10, optB88-vdW and RPBE are single points on those structures. optB88-vdW is close kin to rev-vdW-DF2, so their agreement shows little, and RPBE has no dispersion, so it binds large fragments too weakly. A star marks what is adsorbed. Each fragment is alone in its cell on a clean face, where a film that grows is crowded and rough. Energies are electronic, with no zero-point energy unless they say so. The slab is Co100, with its lowest 50 atoms held, in a cell of 1.33 nm² by 25 Å, with a dipole correction. Its k-mesh is 2×2 shifted for structures and 2×2 shifted for energies, which are extrapolated from a Gaussian smearing of 0.2 eV. Each energy had a search for lower electronic states. rev-vdW-DF2's also tested for a magnet, and the other methods have spin only where it found one. Free molecules and solids were relaxed in rev-vdW-DF2 too, in cells and meshes of their own, and each method has one cutoff for them and the slab. Atoms count as bonded within 1.22 times the sum of their covalent radii plus 0.1 Å, and hollows of different stacking aren't told apart. Wavenumbers are with the slab held still, so by the reduced mass the stretch of a bond to one of its atoms is too low, by up to about half where that atom is much the lighter.", "search": "The learned potential PET-MAD relaxed 112 starts, which were made by docking it at random sites. It then tried 96 changes to the lowest. Another learned potential relaxed 144 more starts. DFT relaxed 4 of the proposed structures.", "known_errors": ["Against 9 binding energies of H, O and small molecules on Ru, Rh and Ir, derived from measurements, the mean absolute error was 0.33 eV (29% of the mean size) in rev-vdW-DF2, 0.49 (43%) in r²SCAN+rVV10, 0.33 (29%) in optB88-vdW and 0.29 (25%) in RPBE. In rev-vdW-DF2, all of them were too strong. RPBE's error is mostly that of NH₃ and two alkanes, which it binds too weakly or not at all. In rev-vdW-DF2, 7 differences between them of over 0.2 eV (0.61 on average) were 25% off, and 100% had the right sign. So rev-vdW-DF2 missed our pass mark (0.2 eV and 25%, with differences under 50% off and 85% right in sign). Trends between faces are barely tested. No measured case had a halogen, a precursor or a large ligand, or was on Mo or a compound.", "A random 75 early fragments were searched again, about three times as hard and from another seed. In rev-vdW-DF2 that found a state over 0.1 eV lower (3% of a mean formation energy) in 6 of them, by at most 0.8 eV. The larger ones among them had had about 50 to 65 starts on PET-MAD, where later ones have 112."], "first_starts_that_became_something_else_on_PET-MAD": {"BN(C(CH2)(NCH(CH3)2))(CH(CH3)2)* + H*": 2, "[CH3][CH]([CH3])[N]1[B]2[N]([CH]([CH3])[CH3])[C]21[CH3]*": 1}, "formation_energy_eV": {"reaction": "BH3(g) + 2 NH3(g) + 8 CH4(g) → BN(C(CH3)(NCH(CH3)2))(CH(CH3)2)* + 12 H2(g)", "rev-vdW-DF2": 3.66, "r²SCAN+rVV10": 4.53, "optB88-vdW": 3.56, "RPBE": 7.29, "range": "3.73 eV, 78% of their mean size (0.97 eV without RPBE)", "signs": "agree"}, "in_rev-vdW-DF2": {"bonded": "B to 3 Co; N to 1 Co", "bonds_to_the_slab_Å": {"B1–Co(s)": [1.92, 1.97, 2.08], "N8–Co(s)": [2.02]}, "own_bonds_Å": {"B1–N2": 1.45, "N2–C3": 1.37, "C3–C4": 1.5, "C3–N8": 1.32, "N8–C9": 1.48, "C9–C11": 1.53, "C9–C15": 1.53, "N2–C19": 1.49, "C19–C21": 1.53, "C19–C25": 1.52}, "bader_charge_e": -0.06, "bader_charges_e": {"B1": 0.64, "N2": -1.43, "C3": 0.99, "C4": 0.02, "N8": -1.08, "C9": 0.32, "C11": 0.02, "C15": 0.01, "C19": 0.35, "C21": 0.02, "C25": 0.01}, "work_function_eV": {"clean": 5.22, "with_it": 3.76}, "d_band_centre_of_the_bonded_atoms_when_clean_eV": -1.39, "moment_of_the_cell_μB": {"clean": 165.6, "with_it": 164.0}, "largest_move_of_a_slab_atom_Å": 0.44, "wavenumbers_cm-1": "59 59 69 77 89 112 137 151 158 176 179 199 228 236 262 281 304 319 345 371 404 409 424 482 492 528 592 669 769 785 867 890 897 904 928 929 984 1007 1045 1063 1109 1111 1118 1152 1165 1205 1225 1299 1305 1339 1345 1349 1354 1365 1369 1377 1413 1414 1422 1424 1426 1436 1441 1444 1446 1456 1511 2624 2873 2927 2928 2938 2954 2971 2984 2989 2998 3001 3005 3010 3010 3017 3019 3134", "poses_and_their_eV_above_it_on_the_structures_mesh": [["B to 3 Co; N to 1 Co", 0.0], ["B to 3 Co; N to 1 Co", 0.03], ["B to 3 Co; N to 1 Co; C to 1 Co; N to 2 Co", 0.39], ["B to 3 Co; N to 1 Co; C to 1 Co; N to 2 Co", 0.47]], "structure_Å": "B1 0.00 0.00 1.39; N2 0.09 -0.02 2.84; C3 1.11 -0.79 3.31; C4 1.30 -0.90 4.79; H5 0.43 -1.38 5.26; H6 2.19 -1.46 5.05; H7 1.40 0.11 5.23; N8 1.86 -1.39 2.39; C9 2.89 -2.38 2.80; H10 3.26 -2.80 1.82; C11 2.33 -3.61 3.53; H12 1.42 -3.96 3.03; H13 2.11 -3.43 4.59; H14 3.08 -4.42 3.48; C15 4.15 -1.77 3.40; H16 4.95 -2.52 3.40; H17 4.02 -1.41 4.43; H18 4.49 -0.92 2.79; C19 -0.73 0.83 3.74; H20 -0.68 0.38 4.74; C21 -0.14 2.24 3.80; H22 0.92 2.23 4.11; H23 -0.70 2.86 4.52; H24 -0.19 2.72 2.81; C25 -2.20 0.85 3.32; H26 -2.79 1.38 4.09; H27 -2.35 1.39 2.37; H28 -2.60 -0.17 3.21; Co(s) -0.93 -1.02 -0.01; Co(s) 0.37 1.24 -0.03; Co(s) 1.56 -1.00 0.44"}, "run_times": ["a search for a fragment's poses with the learned potential PET-MAD (128 atoms): 1,630 s on 16 vCPUs (Intel Xeon).", "relaxations with a learned potential, and not DFT (128 atoms): 33 s on one shared H100.", "rev-vdW-DF2 relaxation of a slab, 5 runs (100 to 128 atoms): 225 to 1,782 s each on 16 vCPUs (AMD EPYC, Intel Xeon).", "rev-vdW-DF2 single point on a slab, with a search for lower electronic states, 3 runs (100 to 128 atoms): 552 to 685 s each on 16 vCPUs (Intel Xeon).", "r²SCAN+rVV10 single point on a slab, with a search for lower electronic states, 2 runs (100 to 128 atoms): 836 to 1,065 s each on 16 vCPUs (Intel Xeon).", "optB88-vdW single point on a slab, with a search for lower electronic states, 2 runs (100 to 128 atoms): 289 to 631 s each on 16 vCPUs (AMD EPYC, Intel Xeon).", "RPBE single point on a slab, with a search for lower electronic states, 2 runs (100 to 128 atoms): 297 to 348 s each on 16 vCPUs (AMD EPYC).", "rev-vdW-DF2 force constants of an adsorbate by finite differences in the DFT code, 5 runs (128 atoms): 1,861 to 2,651 s each on 16 vCPUs (AMD EPYC, Intel Xeon)."]}